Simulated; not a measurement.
{"formula": "MnGaMoO6", "space_group": "P4_2nm", "property": "electronic permittivity and Born charges", "method": {"name": "HSE06 perturbation theory, with the ions held, on the structure from r²SCAN+U (U = 1.7 eV on Mn and 2.7 eV on Mo), in its magnetic order", "program": "dft", "known_error": "In our tests of HSE06 on 15 magnetic insulators, beside four in which it gave no value or didn't finish, the electronic permittivity was typically 6% from the measured one, and no crystal's mean error was much over 10%, except in two compounds of Eu, whose values were 20 and 51% too high, but no tested crystal had a moment on a 4d or 5d metal."}, "notes": ["The indices and the reflectance, at normal incidence, hold well below the gap and above the vibrations, and the polarisability is by Clausius and Mossotti's relation. A single permittivity is a mean over directions, and the single index and the reflectance follow from the mean electronic permittivity. The principal indices are listed lowest first, and the birefringence is their spread.", "Tensors have x along a and y in the plane of a and b, and a Born tensor is that of the atom at its site's listed position, with a row for each direction of the field. An element's sites are numbered in the structure's order.", "The structure's stability wasn't tested in HSE06.", "The remaining notes are on the crystal's structure and ground state.", "The gap in r²SCAN+U may be too narrow, but a U on Mo or W can also open a gap in a crystal that is really a metal.", "r²SCAN+U can choose the wrong magnetic order, or give one to a crystal that really has none."], "caution": "Some of these results are doubtful; see the notes after them.", "values": {"electronic_permittivity": 7.48, "refractive_index": 2.74, "principal_refractive_indices": [2.634, 2.634, 2.928], "birefringence": 0.293, "reflectance_below_the_gap": 0.216, "electronic_polarisability_Å3_per_formula_unit": 14.9, "electronic_permittivity_tensor": [[6.94, 0, 0], [0, 6.94, 0], [0, 0, 8.57]], "born_charges_e": [{"site": "Mn", "mean": 4.98, "tensor": [[4.73, -0.86, 0], [-0.86, 4.73, 0], [0, 0, 5.47]]}, {"site": "Ga", "mean": 4.0, "tensor": [[4.03, -0.39, 0], [-0.39, 4.03, 0], [0, 0, 3.95]]}, {"site": "Mo", "mean": 6.96, "tensor": [[6.68, -2.39, 0], [-2.39, 6.68, 0], [0, 0, 7.52]]}, {"site": "O1", "mean": -2.38, "tensor": [[-1.92, -0.75, -0.3], [-0.75, -1.92, -0.3], [-0.13, -0.13, -3.31]]}, {"site": "O2", "mean": -3.03, "tensor": [[-3.23, -2.01, -0.42], [-2.01, -3.23, -0.42], [-0.73, -0.73, -2.63]]}, {"site": "O3", "mean": -2.56, "tensor": [[-2.57, -1.33, 0.56], [-1.33, -2.57, 0.56], [0.83, 0.83, -2.53]]}]}, "structure": {"cell": {"a": 4.508, "c": 8.978}, "sites": [["Mn", "2a", 0, 0, 0], ["Ga", "2a", 0, 0, 0.334], ["Mo", "2a", 0, 0, 0.6672], ["O", "4c", 0.1918, 0.1918, 0.8383], ["O", "4c", 0.1959, 0.1959, 0.1632], ["O", "4c", 0.2002, 0.2002, 0.4995]], "relaxed_in": "r²SCAN+U (U = 1.7 eV on Mn and 2.7 eV on Mo)", "starting_structure": "a calculated one from the Alexandria database"}, "ground_state": {"method": "r²SCAN+U", "program": "dft", "energy_above_hull_meV_per_atom": 39, "magnetic_order": "ferromagnetic"}, "notes_on_the_results": {"notes": ["Where the gap without exact exchange is narrow or closed, as it is here, HSE06's electronic permittivity can be far off.", "The remaining notes are on the crystal's structure and ground state.", "The gap depends on the magnetic order: on the k-points of the final runs in r²SCAN+U, an order with opposed spins at +1.6 meV per Mn or Mo atom has a gap about 0.5 eV wider than the given order's."]}, "run_times": {"this_property": ["HSE06 single point (18 atoms, 75 k-points, spin-polarised): 77 s on 16 vCPUs (AMD EPYC).", "HSE06 DFPT permittivity and Born charges with their ground state (18 atoms, 75 k-points, further k-points of its own for the field's response, spin-polarised): 7.8 min on 32 vCPUs (Intel Xeon).", "Together these used 4.5 vCPU-hours."]}}